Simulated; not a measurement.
{"formula": "Co4Ni5", "space_group": "I4/mmm", "property": "magnetocrystalline anisotropy and orbital moments", "method": {"name": "r²SCAN with spin–orbit coupling, in the projected form, by second variation, summed by tetrahedra, without the spins' canting", "program": "dft", "known_error": "On 20 ferromagnetic metals in our tests, given their measured structures and orders, it had the measured easy direction for 16 and the anisotropy constant within a factor of two for 10, but another order can reverse its sign. r²SCAN has no unique form for spins that can tilt. On 60 random magnets with small cells, in the DFT code but with smearing, older PAW data and coarser k-meshes, the spin–orbit part in its multicollinear form, which we trust less, differed from the projected form's by a median of 21%, and had the other sign for 6."}, "notes": ["The anisotropy field is 2K/M, the magnetic hardness is √(K/μ₀M²), and the bound on the energy product is for a coercivity as large as that field.", "The anisotropy is for 0 K, and includes the dipolar energy. We haven't tested the orbital moments against measurements.", "An element's sites are numbered as they come in the structure.", "The remaining notes are on the crystal's structure and ground state.", "r²SCAN puts the magnetic metals Cr, Fe and Co too low in energy beside many of their compounds, so one that has been made can seem unstable, most of all where that element is among its competing phases.", "r²SCAN can give a metal moments that are too large, or that the real one lacks, and can choose the wrong order."], "caution": "Some of these results are doubtful; see the notes after them.", "structure": {"cell": {"a": 7.414, "c": 3.468}, "sites": [["Co", "8i", 0.3365, 0, 0], ["Ni", "2a", 0, 0, 0], ["Ni", "8h", 0.3325, 0.3325, 0]], "relaxed_in": "r²SCAN", "starting_structure": "a calculated one from the Alexandria database"}, "values": {"anisotropy_constant_MJ_per_m3": 0.14, "anisotropy_energy_meV_per_magnetic_atom": 0.0093, "easy_axis": "c", "direction_is_clear_of_the_k_point_error": true, "anisotropy_field_T": 0.26, "magnetic_hardness_parameter": 0.31, "bound_on_the_energy_product_kJ_per_m3": 225, "spin_magnetisation_T": 1.34, "orbital_moments_μB": {"spins along c": {"Co": 0.08, "Ni1": 0.044, "Ni2": 0.045}, "spins along a": {"Co": 0.08, "Ni1": 0.047, "Ni2": 0.046}}}, "ground_state": {"method": "r²SCAN", "program": "dft", "energy_above_hull_meV_per_atom": 23, "magnetic_order": "ferromagnetic"}, "notes_on_the_results": {"notes": ["Spin–orbit coupling is added to the collinear state by second variation. In r²SCAN the spin moments within atomic spheres are Co 1.99, Ni1 0.78, Ni2 0.75 μB. The magnetic atoms are taken to be those of Co, Ni1 and Ni2.", "The easy axis is c. Spins at right angles to it, along a, cost 0.0093 meV per magnetic atom more, so K = 0.141 MJ/m³, to within about 0.070 from the k-points and how they are summed.", "In meV per magnetic atom, the energy along a less that along c is made of +0.0058 from spin–orbit coupling in second variation with smearing, +0.0007 from removing the smearing and +0.0028 from the dipolar fields between the atoms (without a sample's shape). Half the change in each element's spin–orbit energy is Co −0.0220, Ni +0.0274. That splits what two elements cause together equally between them, and would add up to the first part if second order were exact.", "Orbital moments are means over a site's atoms, projected on orthogonalised (Löwdin) atomic orbitals, in second variation, and positive where parallel to the atom's spin.", "The elements' parts nearly cancel, so second variation may be far off a self-consistent result.", "The dipolar part is summed over the spin density of the run without spin–orbit coupling. It leaves out each atom's field on itself, taking an atom to be all the points that lie nearest to it.", "In its projected form, r²SCAN sees the spin density only along the direction that is being tested, so a tilt of the spins away from that direction has no exchange field. Symmetry lets the spins cant when they lie along some of these directions. The projected form leaves out the energy of that canting, which can exceed the whole anisotropy, and reverse its sign.", "The finest k-mesh has 3,000 points. The directions' energies are summed on it by tetrahedra, which have no smearing but converge more slowly with the k-mesh. The density, the spin and orbital moments and the elements' shares have a Gaussian smearing of 0.1 eV. The PAW data and the cutoff, of 561 eV, are the defaults of the DFT code."]}, "run_times": {"this_property": ["r²SCAN single point (9 atoms, 375 k-points, spin-polarised): 36 s on 4 vCPUs (Intel Xeon).", "NumPy and SciPy, dipolar sum over the spin density: 9 s on 4 vCPUs (Intel Xeon).", "r²SCAN single point with force-theorem magnetic anisotropy, continued from the converged state (9 atoms, 375 k-points, 3,000-point k-mesh for the non-self-consistent bands, spin-polarised): 5.8 min on 4 vCPUs (Intel Xeon).", "Together these used 26 vCPU-minutes."]}}